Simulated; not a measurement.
{"formula": "YCuSnS3", "space_group": "Pnma", "property": "point defect", "of": {"defect": "S vacancy", "site": ["S", "4c", 0.0452, 0.25, 0.6177]}, "method": {"name": "r²SCAN supercell at one k-point, searched from several starting structures in PBEsol, corrected for its size, and set against HSE06's band edges", "program": "VASP 6.6.1, with our DFT code for the band edges and the permittivity, and pydefect 0.10.1 for the correction", "known_error": "Seven anion vacancies' levels were 0.6 eV from measured ones on average; formation energies were 0.5 eV off for Schottky and Frenkel pairs, nearly all in halides, and a like calculation of neutral oxygen vacancies was 0.8 eV off."}, "notes": ["The band edges are HSE06's, by our DFT code, 2.2 eV apart. Aligned by the mean electrostatic potential, HSE06's valence-band top lies 0.45 eV below r²SCAN's, and its conduction-band bottom 0.09 eV above r²SCAN's, whose gap is 1.62 eV with the supercell's settings. These values leave out spin–orbit coupling, which narrows the ground state's gap by 0.04 eV. Unless it is said below, a deep level stays put while those edges move, so its depth changes by that edge's shift.", "Only the nearest neighbours are listed, so longer bonds may be left out.", "The remaining notes are on the crystal's structure and ground state.", "r²SCAN puts Cu's and Ag's filled d levels too high, so such a compound's gap is typically 0.6 to 1.1 eV too narrow, and can close."], "caution": "Some of these results are doubtful; see the notes after them.", "structure": {"cell": {"a": 10.251, "b": 3.903, "c": 12.765}, "sites": [["Y", "4c", 0.0214, 0.25, 0.2347], ["Cu", "4c", 0.2324, 0.25, 0.7219], ["Sn", "4c", 0.2939, 0.25, -0.0044], ["S", "4c", 0.0452, 0.25, 0.6177], ["S", "4c", 0.2638, 0.25, 0.3287], ["S", "4c", 0.4011, 0.25, 0.6046]], "relaxed_in": "r²SCAN", "starting_structure": "a calculated one from the Open Quantum Materials Database"}, "values": {"stable_charges": null, "transition_levels": null, "formation_energy_with_fermi_level_at_valence_band_top_eV": null, "formation_energy_with_fermi_level_in_mid_gap_eV": null}, "ground_state": {"method": "r²SCAN", "program": "our DFT code", "energy_above_hull_meV_per_atom": 46, "magnetic_order": "none"}, "notes_on_the_results": {"notes": ["By its imaginary polar vibration the perfect crystal would distort at 0 K, and these numbers are for the undistorted form.", "Charges from +2 to −4 were calculated, in a supercell of 72 atoms whose images lie 10.3 Å apart. There, at one mean-value k-point, away from Γ, VASP relaxed 24 defect structures with PBEsol, and then, with r²SCAN, the best at each charge that the defect held. A relaxation stops, often at its first step in the second functional, once it is predicted to gain under 4 meV more in the first or 8 meV in the second, and that gain is counted. One that runs out of steps may have up to 50 meV left. The size correction (after Kumagai and Oba) uses a static permittivity taken as 66 to over 200 by axis. In our DFT code's perturbation theory with r²SCAN a polar vibration is imaginary, at 61i cm⁻¹, so the crystal has no static permittivity of its own, and that vibration is taken as real and very soft. Of three sites it is on the one that is lowest at a charge of +2, by 0.01 and 0.24 eV in PBEsol. Its other charges were started only there, and on another site its levels may differ.", "The defect's levels aren't settled, since at a charge of −1, −2, −3 and −4 the whole cell rearranged. Started from the same rearrangement, the perfect supercell falls by 0.30 eV in PBEsol, so at the search's rough settings the crystal itself isn't stable.", "The study goes on without counting those runs of the defect, so none of the numbers below is settled. That leaves no calculated state at a charge of −1, −2, −3 and −4, though one there may be stable. It may lie far lower, so any formation energy below may be far too high, and any charge beyond those that were calculated is a guess. Started from the distortion around one of the defect's states, the perfect supercell falls by 0.23 eV in PBEsol, and each state's energy may hold a gain of that kind. As the Fermi level rises through the gap, the defect's charge goes from +2 to 0. (+2/0) lies 0.95 eV above the valence-band top and 1.21 eV below the conduction-band bottom. It takes more than one electron at once (negative U), and there the charge +1 lies 0.11 eV higher.", "At a charge of +2, one Sn atom nearby moves 1.3 Å away from the site, and then has 5 S at 2.68 to 2.99 Å, while 3 other Sn atoms move 0.6 to 1.1 Å. At a charge of 0, one Sn atom nearby moves 1.2 Å away from the site, and then has 5 S at 2.66 to 3.02 Å, while 5 other Sn atoms move 0.6 Å.", "Formation energy, not settled: 1.45 eV with the Fermi level in mid-gap (−0.45 eV at the valence-band top and 1.45 eV at the conduction-band bottom), under the conditions of growth that favour the defect most, with a chemical potential, counted from the element at 0 K, of −0.84 eV for S, in equilibrium with elemental Cu, solid SnS from the Materials Project and solid Cu₃SnS₄ from Alexandria. Where the energy is below zero, the defect would form until it had moved the Fermi level. These energies put the crystal 46 meV per atom above its competing phases of other formulas, so it is taken as level with them, which narrows the chemical potentials' range or fixes them.", "At a charge of +2 the defect can capture an electron from the conduction-band bottom, which frees 1.10 eV. Its luminescence isn't settled, since its levels aren't, so these numbers are only for information. The atoms then move, by 23.9 amu^½ Å in mass-weighted distance, and give 0.88 eV to phonons, so the emission peaks at 0.22 eV. Of that relaxation, 0.14 eV is the correction for the cell's size, mostly for the ions' polarisation beyond it. The motion and its forces are only those within the cell. By the forces that set off that motion, the phonons' mean energy is 11 meV, and so the Huang–Rhys factor is 78. That makes the band 0.23 eV wide at half its height in the cold, and 0.51 eV at 300 K. The two states' parabolas cross 0.01 eV up, which is the classical barrier to capture without light. Any error in HSE06's gap passes into these energies. This capture is at the level (+2/+1), 1.06 eV above the valence-band top and 1.10 eV below the conduction-band bottom. That isn't among the levels above, since the state at a charge of +1 misses being stable by 0.11 eV where it comes nearest. In that state, with one unpaired electron and 34% of the atoms' spin on one Sn, one Sn atom nearby moves 1.1 Å away from the site, and then has 5 S at 2.66 to 3.04 Å, while 5 other Sn atoms move 0.6 to 0.8 Å.", "These further numbers aren't settled. States at a charge of −1, −2, −3 and −4 aren't counted, since the whole cell rearranged. If they are counted, then by r²SCAN's own states, at +2, +1, 0, −1, −2, −3 and −4, (0/−3) lies 0.97 eV below the conduction-band bottom, (−3/−4) lies 0.69 eV below the conduction-band bottom, the uncounted state at a charge of −1 misses being stable by 0.31 eV and the uncounted state at a charge of −2 misses being stable by 0.15 eV. A rearranged cell's energy may include the 0.30 eV that the perfect supercell gains too."]}, "run_times": {"this_property": ["Our DFT code, r²SCAN single point (24 atoms, 20 k-points): 19 s on 4 vCPUs (Intel Xeon).", "Our DFT code, r²SCAN single point (24 atoms, 84 k-points): 11 s on 16 vCPUs (Intel Xeon).", "Our DFT code, HSE06 single point with band energies (24 atoms, 24 k-points, bands at 3 k-points): 1.9 min on 32 vCPUs (AMD EPYC).", "Our DFT code, r²SCAN single point with band energies (24 atoms, 48 k-points, bands at 4 k-points): 36 s on 4 vCPUs (Intel Xeon).", "Our DFT code, r²SCAN DFPT Γ-point phonons, permittivity and Born charges with their ground state (24 atoms, 40 k-points, further k-points of its own for the field's response): 8.8 min on 16 vCPUs (Intel Xeon).", "pydefect, finite-size charge corrections, 28 runs: 2 to 4 s each on 4 vCPUs, summing to 66 s.", "Its runs, timed or not, include those on the perfect crystal, and any on an element, but not those behind its hull of competing phases."]}}